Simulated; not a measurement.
{"material": "amorphous Ga₁₂Se₅₃S₃₅", "nominal_atomic_percent": {"Ga": 12.0, "S": 35.0, "Se": 53.0}, "how_its_cells_were_made": "A learned potential (a NEP) cooled 6 melts of about 100 atoms (starting temperature 1200 K) at 0.7 K/ps, under 0.3 GPa, and another, PET-MAD, annealed them. VASP, in r²SCAN+rVV10 without spin, then relaxed each glass's atoms and volume at 0 K. The melts were cooled under a load, which was chosen to bring six trial glasses near their measured densities. So fast a quench leaves more disorder than a real glass has, and the composition may really crystallise or unmix.", "cell": "Number 1 of 6. One cell's values scatter about the glass's.", "atoms_in_the_cell": {"Ga": 12, "S": 35, "Se": 53}, "structure": {"method": "A learned potential's quench, last relaxed in r²SCAN+rVV10 by our DFT code.", "cubic_cell_side_angstrom": 14.041, "positions_angstrom": {"Ga": [[2.71, 5.0, 3.73], [2.31, 8.33, 2.63], [1.7, 7.67, 6.26], [2.3, 8.17, 12.79], [10.49, 8.45, 11.89], [13.52, 10.29, 11.39], [13.37, 6.58, 11.51], [2.69, 11.67, 13.53], [13.48, 6.24, 3.75], [1.85, 8.16, 9.09], [11.22, 4.79, 12.59], [1.2, 5.44, 0.78]], "S": [[12.7, 12.41, 3.36], [2.87, 12.95, 11.67], [5.53, 13.15, 2.87], [2.56, 13.28, 1.15], [1.83, 6.21, 7.97], [1.14, 2.5, 7.82], [5.41, 3.58, 11.0], [3.28, 5.1, 1.53], [6.39, 11.98, 11.1], [2.24, 11.73, 10.15], [10.27, 11.05, 2.52], [1.94, 10.48, 3.11], [3.75, 10.73, 4.17], [11.29, 5.88, 3.22], [10.19, 1.8, 11.46], [13.3, 1.95, 8.23], [5.76, 0.3, 13.53], [0.59, 4.44, 4.24], [6.19, 9.55, 6.39], [13.42, 12.16, 1.44], [3.84, 3.57, 5.09], [3.6, 12.14, 5.52], [13.57, 7.97, 5.29], [11.79, 6.99, 13.19], [8.3, 8.09, 12.39], [10.33, 8.2, 9.57], [7.69, 2.02, 2.42], [1.37, 6.07, 12.55], [7.74, 0.57, 13.38], [5.93, 8.67, 3.16], [6.74, 6.89, 3.02], [8.33, 11.4, 11.76], [13.79, 8.36, 10.17], [3.13, 7.2, 4.46], [13.72, 3.8, 1.12]], "Se": [[3.6, 8.63, 10.8], [11.74, 0.12, 11.02], [2.16, 0.64, 7.04], [7.31, 2.42, 4.64], [8.12, 11.36, 13.88], [7.13, 12.17, 4.2], [12.02, 5.07, 6.93], [9.66, 1.39, 8.24], [3.86, 8.18, 0.64], [1.41, 0.92, 0.45], [7.98, 8.92, 0.32], [3.83, 0.09, 8.57], [5.57, 1.59, 8.0], [0.26, 1.28, 4.36], [11.24, 2.24, 2.72], [12.13, 7.39, 6.94], [6.81, 12.17, 8.99], [6.66, 6.11, 0.89], [7.88, 10.26, 3.15], [4.71, 6.4, 10.89], [6.54, 6.18, 7.63], [13.44, 1.56, 10.49], [10.92, 9.24, 1.69], [5.42, 10.34, 8.24], [11.37, 10.58, 12.4], [0.03, 12.01, 9.88], [4.74, 3.58, 8.91], [7.72, 7.97, 6.72], [3.65, 2.76, 12.17], [12.04, 4.98, 10.34], [13.25, 13.96, 0.24], [5.93, 4.26, 4.81], [13.24, 3.38, 13.05], [8.89, 13.97, 6.51], [10.25, 10.45, 6.79], [0.27, 12.99, 4.72], [4.61, 10.4, 0.2], [10.65, 10.36, 9.18], [9.39, 3.82, 13.77], [0.22, 7.47, 1.79], [8.21, 1.01, 11.15], [0.88, 10.02, 13.39], [8.95, 5.54, 1.24], [2.0, 9.76, 7.36], [6.77, 6.77, 9.96], [9.95, 4.41, 5.94], [10.45, 7.84, 3.64], [4.83, 2.29, 0.05], [4.47, 0.08, 4.43], [12.12, 1.9, 4.9], [10.84, 12.64, 6.28], [9.43, 0.73, 2.58], [8.75, 3.5, 7.76]]}}, "density": {"method": "The volume that VASP's r²SCAN+rVV10 gave after the learned potential's quench.", "known_error": "It was about 4% under the measured density in 32 chalcogenide glasses and films.", "g_per_cm3": 3.69}, "thermal_conductivity": {"method": "Calculated by the harmonic theory of Allen and Feldman, in r²SCAN+rVV10 without spin, by our plane-wave PAW DFT code. That relaxed the cell's atoms again at its volume, to 0.003 eV/Å, and found its force constants by perturbation theory, at 420 eV and Γ. They were interpolated to 4×4×4 wavevectors. The long-ranged forces of the Born charges are left out in this cell, where the filled and empty levels at that k-point, which may be a defect's, lie within 0.5 eV, and the levels there are smeared by 0.05 eV. A mode's diffusivity sums its couplings to the others by the heat flux, and we gave that sum's delta function a Gaussian's standard deviation of 0.43 meV, which is four spacings of the lower half of the modes. The modes have Bose–Einstein statistics, and the structure is frozen at every temperature. Anharmonicity, the long free paths of sound waves, any electrons' heat and a film's interfaces are left out.", "known_error": "It usually reads low, and it failed its check on changes. For about 35 chalcogenide glasses and films at room temperature, it gave a median of about 0.75 of the measured value, and 0.6 to 1.15 for eight in ten. Most bulk selenides read about 0.7, as did Ge₂Sb₂Te₅, the best-measured film, while one laboratory's films and two Te-rich glasses mostly read high. It followed the changes among bulk Ge–Ga–Se glasses, but among like tellurides it did worse than assuming none. Other temperatures are unchecked, and many such glasses soften or crystallise below 600 K.", "at_300_k_w_per_m_k": 0.149, "along_x_y_and_z_at_300_k_w_per_m_k": [0.153, 0.142, 0.153], "by_temperature_w_per_m_k": {"100 K": 0.136, "150 K": 0.143, "200 K": 0.147, "250 K": 0.148, "300 K": 0.149, "400 K": 0.15, "500 K": 0.151, "600 K": 0.151}}, "run_times": ["r²SCAN+rVV10 relaxation, perturbation theory and Allen–Feldman sums in our DFT code (100 atoms): 2,422 s on 16 vCPUs (AMD EPYC)."]}